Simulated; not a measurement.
{"formula": "BaCrO4", "space_group": "Pnma", "property": "electric field gradients and quadrupole couplings", "method": {"name": "r²SCAN", "program": "dft", "known_error": "In our tests on 74 crystals, 83 quadrupole couplings of various elements lay typically 10% from the measured ones, and within 25% four times in five, though small ones can be far off."}, "notes": ["The gradients are for atoms at rest. Vzz is the tensor's principal value of largest size. A coupling is the size of eQVzz/h, for the isotope's tabulated quadrupole moment Q (Stone, IAEA, INDC(NDS)-0833, 2021). A site's number counts its element's sites in the structure's order.", "The remaining notes are on the crystal's structure and ground state.", "In a chromate or an alkali metal's vanadate, the gap in r²SCAN can be too wide, as four were by 15 to 23% in our tests."], "values": {"sites": {"Ba": {"Vzz_1e21_V_per_m2": 8.8, "asymmetry": 0.47, "isotope": "137Ba", "quadrupole_coupling_size_MHz": 50.2, "highest_NQR_line_MHz": 26.0}, "Cr": {"Vzz_1e21_V_per_m2": -1.54, "asymmetry": 0.21, "isotope": "53Cr", "quadrupole_coupling_size_MHz": 5.59, "highest_NQR_line_MHz": 2.81}, "O1": {"Vzz_1e21_V_per_m2": 2.76, "asymmetry": 0.42, "Vzz_axis": "towards a neighbouring Cr", "isotope": "17O", "quadrupole_coupling_size_MHz": 1.71, "highest_NQR_line_MHz": 0.496}, "O2": {"Vzz_1e21_V_per_m2": 2.66, "asymmetry": 0.28, "Vzz_axis": "towards a neighbouring Cr", "isotope": "17O", "quadrupole_coupling_size_MHz": 1.65, "highest_NQR_line_MHz": 0.486}, "O3": {"Vzz_1e21_V_per_m2": 3.19, "asymmetry": 0.44, "Vzz_axis": "towards a neighbouring Cr", "isotope": "17O", "quadrupole_coupling_size_MHz": 1.98, "highest_NQR_line_MHz": 0.572}}}, "structure": {"cell": {"a": 9.103, "b": 5.534, "c": 7.336}, "sites": [["Ba", "4c", 0.1836, 0.25, 0.1557], ["Cr", "4c", 0.0579, 0.25, 0.6939], ["O", "4c", 0.1822, 0.25, 0.5333], ["O", "4c", 0.3907, 0.25, 0.8855], ["O", "8d", 0.0816, 0.0092, 0.8222]], "relaxed_in": "r²SCAN", "starting_structure": "a calculated one from the Materials Project"}, "measured": ["The measured quadrupole coupling of its Cr atoms is 4.9 MHz, for ⁵³Cr, at room temperature, by nuclear magnetic resonance, on a powder (Bastow et al., Physical Review Materials, 2023).", "The measured asymmetry of the field gradient of its Cr atoms is 0.16, at room temperature, by nuclear magnetic resonance, on a powder (Bastow et al., Physical Review Materials, 2023)."], "ground_state": {"method": "r²SCAN", "program": "dft", "energy_above_hull_meV_per_atom": 0, "magnetic_order": "none"}, "notes_on_the_results": {"notes": ["By Löwdin's projections, O1's p orbital along the axis of Vzz holds 1.50 electrons, and the two across it 1.61 each on average; O2's p orbital along the axis of Vzz holds 1.50 electrons, and the two across it 1.61 each on average; O3's p orbital along the axis of Vzz holds 1.50 electrons, and the two across it 1.62 each on average. These counts move charge from anions to cations, so they compare only between sites with like neighbours, and to about 0.03 electron. In our tests an imbalance of under 0.2 electron followed the gradient poorly.", "The remaining notes are on the crystal's structure and ground state.", "The crystal's relaxation began in space group P2_12_12_1 with 24 atoms in the primitive cell, and ended within 0.03 Å of the higher symmetry of space group Pnma."]}, "run_times": {"this_property": ["r²SCAN single point with electric field gradients (24 atoms, 96 k-points): 88 s on 4 vCPUs (Intel Xeon).", "r²SCAN single point (24 atoms, 96 k-points): 2.1 min on 4 vCPUs (Intel Xeon).", "Together these used 14 vCPU-minutes."]}}